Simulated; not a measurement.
{"formula": "CaCrSi4O10", "space_group": "P4/ncc", "property": "magnetic ordering temperature, exchange couplings and magnons", "method": {"name": "r²SCAN+U (U = 1 eV on Cr) fit to collinear orders' energies, with a classical Monte Carlo", "program": "The DFT code and UppASD 6.0.2", "known_error": "On oxides and fluorides with a U it was mostly too low, and came within a quarter of the measured ordering temperature for 7 of 9 in our first test but only 1 of 11 in a second, where it gave 0.1 to 2 times the measured one, and it was far too high for a ferromagnetic iodide."}, "notes": ["These values belong to the calculated collinear order, which may well not be the real one, and another order would have others.", "The couplings are from the energies of collinear orders, with the relaxed crystal held. 11 runs were made, in cells of up to 128 atoms. The k-meshes have 8 to 18 points.", "The magnons are from linear spin-wave theory without anisotropy.", "The Curie–Weiss temperature is much rougher than an ordering temperature, and can have the wrong sign where couplings compete.", "A coupling's neighbours are the number of such pairs that an atom of its first site has, on average.", "With the same couplings, quantum spins S would have mean-field and Curie–Weiss temperatures (S + 1)/S times as large as these classical ones.", "With a U the couplings and magnons may still be too strong. Classical spins order too low, which can hide that in the temperature.", "The remaining notes are on the crystal's structure and ground state.", "In our tests on oxides, the gap in r²SCAN with a U missed measured ones by 0.5 eV on average, and was about as often too wide as too narrow.", "r²SCAN+U can choose the wrong magnetic order, or give one to a crystal that really has none."], "caution": "The crystal's structure or ground state is in some doubt; see the notes after the results.", "structure": {"origin_choice": 2, "cell": {"a": 7.389, "c": 15.155}, "sites": [["Ca", "4b", 0.75, 0.25, 0], ["Cr", "4c", 0.25, 0.25, 0.0795], ["Si", "16g", 0.0022, 0.0781, 0.3526], ["O", "8f", 0.5428, 0.4572, 0.25], ["O", "16g", 0.0004, 0.1457, 0.0815], ["O", "16g", 0.0004, 0.2043, 0.8729]], "relaxed_in": "r²SCAN+U (U = 1 eV on Cr)", "starting_structure": "a measured one from the Crystallography Open Database"}, "values": {"neel_temperature_K": 0.76, "mean_field_temperature_K": 1.1, "curie_weiss_temperature_K": -1.6, "model_keeps_the_order": true, "magnon_bandwidth_meV": 0.16, "fastest_magnon_speed_km_per_s": 0.087, "slowest_magnon_speed_km_per_s": 0.07, "mean_spins_with_what_they_induce_μB": {"Cr": 4.0}, "chief_couplings": [{"pair": "Cr–Cr", "distance_Å": 5.75, "neighbours": 4, "spins": "opposed", "J_meV": -0.06}, {"pair": "Cr–Cr", "distance_Å": 7.35, "neighbours": 4, "spins": "opposed", "J_meV": -0.03}, {"pair": "Cr–Cr", "distance_Å": 7.39, "neighbours": 4, "spins": "parallel", "J_meV": -0.01}, {"pair": "Cr–Cr", "distance_Å": 7.58, "neighbours": 2, "spins": "parallel", "J_meV": -0.02}]}, "ground_state": {"method": "r²SCAN+U", "program": "dft", "energy_above_hull_meV_per_atom": 24, "magnetic_order": "antiferromagnetic", "kind_of_order_is_decided_in_this_method": false}, "notes_on_the_results": {"notes": ["They are fitted to E = −Σ J e·e over pairs of unit vectors, so a positive J favours parallel spins. There are 4 couplings, out to 7.6 Å, which take in those of longer bonds. The fit misses the energies by 0.00 meV per spin, where those energies span 0.34 meV per spin.", "All of one atom's couplings add up to: Cr +0.28 meV. In such a sum each counts as positive where it favours this order. In the model, parallel spins lie 0.34 meV per spin above this order, with the structure held.", "In the model this order is stable against every small turn, so no spiral, canting or other order lies lower.", "The remaining notes are on the crystal's structure and ground state.", "The lowest calculated mixture of competing phases rests on the fitted energy of Cr, with which that metal's compounds are usually off by 0.1 eV for each of its atoms, and seldom by over 0.3. Alloys and other metal-rich compounds of Cr are left out in r²SCAN+U, and one of them might lower the mixture.", "The magnetic order is undecided, since the lowest states are too close to rank with confidence.", "The gap depends on the order: in r²SCAN+U and on the same k-points, another state, with a net moment of 2.0 μB per formula unit, has a gap that is 0.14 eV narrower."]}, "run_times": {"this_property": ["r²SCAN+U single point, 11 runs (spin-polarised): from 22 s (64 atoms, 18 k-points) to 72 s (128 atoms, 12 k-points) on 16 vCPUs, summing to 8.8 min.", "UppASD, classical Heisenberg Monte Carlo temperature scan with the model's ground state and spin waves (4 spins and 28 couplings per cell, supercells of some thousands of spins): 16 s on 16 vCPUs (AMD EPYC).", "Together these used 2.4 vCPU-hours."]}}